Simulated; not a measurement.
{"formula": "KMgMoCl6", "space_group": "P-31c", "property": "magnetic ordering temperature, exchange couplings and magnons", "method": {"name": "r²SCAN+U+rVV10 (U = 2.7 eV on Mo) fit to collinear orders' energies, with a classical Monte Carlo", "program": "The DFT code and UppASD 6.0.2", "known_error": "On oxides and fluorides with a U it was mostly too low, and came within a quarter of the measured ordering temperature for 7 of 9 in our first test but only 1 of 11 in a second, where it gave 0.1 to 2 times the measured one, and it was far too high for a ferromagnetic iodide."}, "notes": ["These values belong to the calculated collinear order, which may well not be the real one, and another order would have others.", "The couplings are from the energies of collinear orders, with the relaxed crystal held. 9 runs were made, in cells of up to 36 atoms. The k-meshes have 12 to 32 points.", "The model leaves out anisotropy, which can hold a collinear order against a small gain.", "The Curie–Weiss temperature is much rougher than an ordering temperature, and can have the wrong sign where couplings compete.", "A coupling's neighbours are the number of such pairs that an atom of its first site has, on average.", "With the same couplings, quantum spins S would have mean-field and Curie–Weiss temperatures (S + 1)/S times as large as these classical ones.", "With a U the couplings and magnons may still be too strong. Classical spins order too low, which can hide that in the temperature.", "The remaining notes are on the crystal's structure and ground state.", "r²SCAN+U+rVV10 can choose the wrong magnetic order, or give one to a crystal that really has none."], "caution": "Some of these results are doubtful; see the notes after them.", "structure": {"cell": {"a": 6.42, "c": 13.605}, "sites": [["K", "2b", 0, 0, 0], ["Mg", "2c", "1/3", "2/3", 0.25], ["Mo", "2d", "2/3", "1/3", 0.25], ["Cl", "12i", 0.0028, 0.3657, 0.6464]], "relaxed_in": "r²SCAN+U+rVV10 (U = 2.7 eV on Mo)", "starting_structure": "a calculated one from the Alexandria database"}, "values": {"curie_temperature_K": null, "mean_field_temperature_K": null, "curie_weiss_temperature_K": -1.5, "model_keeps_the_order": false, "magnon_bandwidth_meV": null, "mean_spins_with_what_they_induce_μB": {"Mo": 3.0}, "chief_couplings": [{"pair": "Mo–Mo", "distance_Å": 6.42, "neighbours": 6, "J_meV": -0.06}, {"pair": "Mo–Mo", "distance_Å": 7.75, "neighbours": 6, "J_meV": -0.01}]}, "ground_state": {"method": "r²SCAN+U+rVV10", "program": "dft", "energy_above_hull_meV_per_atom": 3, "magnetic_order": "ferromagnetic", "kind_of_order_is_decided_in_this_method": false}, "notes_on_the_results": {"notes": ["They are fitted to E = −Σ J e·e over pairs of unit vectors, so a positive J favours parallel spins. There are 2 couplings, out to 7.7 Å, which take in those of longer bonds. The fit misses the energies by 0.01 meV per spin, where those energies span 0.26 meV per spin. One of the orders lies 0.26 meV per spin below the calculated order.", "All of one atom's couplings add up to: Mo −0.40 meV.", "Cooled in UppASD, the model ends in a spiral or canted state, 0.28 meV per spin below this order. In that state the Mo–Mo pairs at 6.42 Å that are parallel in this order have a mean cosine of −0.49, and the Mo–Mo pairs at 7.75 Å that are parallel in this order have a mean cosine of −0.06.", "In a classical Monte Carlo (UppASD) the cooled state orders at 0.23 K, against 0.65 K in mean field. Since that state isn't the collinear order that was calculated, neither of its temperatures is given as a value. Many other orders have almost the same energy, and the order in which the simulated sample began may only be frozen in, so the Monte Carlo's figure is an upper bound.", "The remaining notes are on the crystal's structure and ground state.", "The magnetic order is undecided, since the lowest states are too close to rank with confidence.", "The gap in r²SCAN+U+rVV10 may be too narrow, but a U on Mo or W can also open a gap in a crystal that is really a metal."]}, "run_times": {"this_property": ["r²SCAN+U+rVV10 single point, 2 runs (18 atoms, 32 k-points, spin-polarised): 25 to 29 s each on 4 vCPUs (Intel Xeon).", "r²SCAN+U+rVV10 single point, 7 runs (36 atoms, spin-polarised): from 12 s (16 k-points) to 29 s (12 k-points) on 16 vCPUs (Intel Xeon), summing to 2.2 min.", "UppASD, classical Heisenberg Monte Carlo temperature scan with the model's ground state (2 spins and 12 couplings per cell, supercells of some thousands of spins): 50 s on 16 vCPUs (AMD EPYC).", "Together these used 53 vCPU-minutes."]}}